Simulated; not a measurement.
{"formula": "Ta3N5", "space_group": "Cmcm", "property": "relaxed structure and ground state", "method": {"name": "SCAN", "program": "VASP 6.6.1", "in_general": "The crystal is relaxed with density functional theory in VASP, a plane-wave PAW code, using SCAN, a meta-GGA functional, with spin. DFT starts from a learned potential's guess (PET-MAD or PET-OMat) where that lies near the starting structure, and from the starting structure too where the guess goes far. A few collinear magnetic orders are tried wherever a moment survives, and the relaxation keeps the starting symmetry unless such an order lowers it. All this is at 0 K, for perfectly ordered crystals, without zero-point energy, spin–orbit coupling, a Hubbard U or long-range dispersion forces. VASP gives the energies, forces and stresses, and our own optimiser moves the atoms and the cell, with the stress corrected for the finite cutoff."}, "structure": {"cell": {"a": 3.852, "b": 10.241, "c": 10.274}, "sites": [["Ta", "4c", 0, 0.197, 0.25], ["Ta", "8f", 0, 0.1328, 0.5601], ["N", "4c", 0, 0.763, 0.25], ["N", "8f", 0, 0.0471, 0.1186], ["N", "8f", 0, 0.3079, 0.0744]], "relaxed_in": "SCAN", "starting_structure": "a measured one from the Crystallography Open Database", "before_relaxation": {"space_group": "Cmcm", "cell": {"a": 3.886, "b": 10.212, "c": 10.262}, "sites": [["Ta", "4c", 0, 0.1971, 0.25], ["Ta", "8f", 0, 0.1346, 0.5591], ["N", "4c", 0, 0.7632, 0.25], ["N", "8f", 0, 0.047, 0.1195], ["N", "8f", 0, 0.3086, 0.0738]]}}, "values": {"volume_Å3_per_atom": 12.66, "density_g_per_cm3": 10.04, "formation_energy_eV_per_atom": -1.212, "band_gap_eV": 1.57, "least_direct_gap_eV": 1.81, "magnetic_order": "none"}, "measured": ["Measured at 16 K: a = 3.886 Å, b = 10.212 Å and c = 10.262 Å (Acta Crystallographica C 47, 2291, 1991; COD 1005006). The relaxed volume is 0.5% smaller. In the measured cell, the relaxed fractional coordinates put every atom within 0.03 Å of its measured place."], "notes_on_the_results": {"notes": ["Relaxed Ta₃N₅: space group Cmcm, 16 atoms in the primitive cell, 12.66 Å³ per atom, 10.04 g/cm³", "Neighbours: Ta1 has 6 N (4 at 2.04 and 2 at 2.13 Å) and 6 Ta at 3.25 Å. Ta2 has 6 N at 1.94 to 2.26 Å and 6 Ta (1 at 2.99, 3 at 3.25 and 2 at 3.32 Å). N1 has 4 Ta (2 at 2.04 and 2 at 2.22 Å). N2 has 3 Ta (1 at 1.94, 1 at 2.03 and 1 at 2.04 Å). N3 has 4 Ta (2 at 2.02, 1 at 2.13 and 1 at 2.26 Å).", "Formation energy: −1.212 eV per atom, from bcc Ta (space group Im-3m) and N₂ molecules.", "Magnetism: no moments survive from a start with parallel spins.", "Band gap (SCAN): 1.57 eV, indirect, from a point near k = (0.29, 0, 0) to the zone-boundary point k = (0, 1, 0). The least direct gap is 1.81 eV, at a point near k = (0, 0.5, 0). Here k is in the reciprocal axes of the conventional cell."]}, "run_times": {"this_calculation": ["VASP, SCAN single point, 2 runs (16 atoms): 5.7 min (96 k-points) and 6.6 min (24 k-points, spin-polarised, light settings) on 4 vCPUs (AMD EPYC).", "The learned potential PET-OMat, finite-difference Hessian to precondition DFT's relaxation (16 atoms): 5 s on 4 vCPUs (AMD EPYC).", "VASP, SCAN relaxation (16 atoms, 24 k-points, 4 steps): 7.4 min on 16 vCPUs (AMD EPYC).", "VASP, SCAN single point with band energies (16 atoms, 48 k-points, bands at 109 k-points): 7.5 min on 16 vCPUs (AMD EPYC).", "Together these used 4.8 vCPU-hours."]}}